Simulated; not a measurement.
{"formula": "Sr5P8", "space_group": "C2/m", "property": "point defect", "of": {"defect": "Si on P's site", "site": ["P", "4i", 0.4481, 0, 0.3393]}, "method": {"name": "HSE06 supercell at one k-point, with the atoms held where r²SCAN+rVV10 left them after a search in PBEsol, and corrected for its size", "program": "VASP 6.6.1, with our DFT code for the band gap and the permittivities, and pydefect 0.10.1 for the correction"}, "notes": ["Only the nearest neighbours are listed, so longer bonds may be left out.", "The remaining notes are on the crystal's structure and ground state.", "The gap in r²SCAN+rVV10 is typically 20 to 30% too narrow, by our tests."], "caution": "Some of these results are doubtful; see the notes after them.", "values": {"host_band_gap_eV": 1.87, "stable_charges": null, "transition_levels": [{"charges": "+1/-1", "above_valence_band_eV": null, "below_conduction_band_eV": null}]}, "structure": {"cell": {"a": 7.219, "b": 12.406, "c": 7.826, "beta": 108.19}, "sites": [["Sr", "2a", 0, 0, 0], ["Sr", "4g", 0, 0.3234, 0], ["Sr", "4h", 0, 0.1651, 0.5], ["P", "4i", 0.2891, 0, 0.7391], ["P", "4i", 0.4481, 0, 0.3393], ["P", "8j", 0.2245, 0.3527, 0.7352]], "relaxed_in": "r²SCAN+rVV10", "starting_structure": "a calculated one, made by putting other elements into a structure from the Materials Project or the Crystallography Open Database and relaxing it with the learned potential PET-OMat"}, "ground_state": {"method": "r²SCAN+rVV10", "program": "our DFT code", "energy_above_hull_meV_per_atom": 5, "magnetic_order": "none"}, "notes_on_the_results": {"notes": ["Charges from +1 to −1 were calculated, in a supercell of 52 atoms whose images lie 11.4 Å apart. There, at one mean-value k-point, away from Γ, VASP relaxed eleven defect structures with PBEsol, and then, with r²SCAN+rVV10, the best at each charge that the defect held. A relaxation stops, often at its first step in the second functional, once it is predicted to gain under 4 meV more in the first or 8 meV in the second, and that gain is counted. One that runs out of steps may have up to 50 meV left. The size correction (after Kumagai and Oba) uses a static permittivity of 14 to 23 by axis. Of three sites it is on the one that is lowest at a charge of −1, by 2.53 and 2.54 eV in PBEsol. Its other charges were started only there, and on another site its levels may differ.", "VASP then ran HSE06 on two of the defect's structures and on the perfect cell, with the atoms held. Those are the states that were stable in r²SCAN or might become so, and the hybrid hasn't tested any other charge. The valence-band top is the perfect cell's highest level, moved by r²SCAN's step from its k-point to the true top, and the gap of 1.9 eV is HSE06's by our DFT code.", "As the Fermi level rises through the gap, the defect's charge seems to go from +1 to −1. (+1/−1) isn't settled: at a charge of 0, the search for a trapped hole found only one that has at most a quarter of its orbital on any one atom, and whose depth this method can't give. Whatever that state's energy, the charges +1 and −1 cross 0.19 eV above the valence-band top and 1.68 eV below the conduction-band bottom, so the acceptor level is at least that deep. The charge of +1 may not be stable at all, since the state at a charge of 0 may lie lower.", "Counting from the valence-band top, the study from r²SCAN+rVV10's energies, in the same gap, has (+1/−1) unsettled at 0.24 eV.", "At a charge of −1, it has 4 P at 2.25 to 2.38 Å, where P had 4 P at 2.17 to 2.39 Å. At a charge of +1, it has 3 P at 2.19 Å, where P had 4 P at 2.17 to 2.39 Å (of which 1 P is now 3.28 Å away), and lies 0.4 Å off the site."], "on_the_method": {"known_error": "Only two deep acceptors' levels were checked, which were 0.06 and 0.13 eV deeper than measured."}}, "run_times": {"this_property": ["Our DFT code, r²SCAN single point, 2 runs (13 atoms): 5 s (30 k-points) and 23 s (120 k-points) on 4 vCPUs (AMD EPYC).", "Our DFT code, r²SCAN single point with band energies, 2 runs (13 atoms, 30 k-points): 6 s (bands at 46 k-points) and 10 s (bands at 78 k-points) on 16 vCPUs (AMD EPYC).", "Our DFT code, r²SCAN single point with band energies, 2 runs (13 atoms, 30 k-points): 13 s (bands at 10 k-points) and 14 s (bands at 30 k-points) on 4 vCPUs (AMD EPYC).", "Our DFT code, HSE06 single point with band energies (13 atoms, 48 k-points, bands at 6 k-points): 2.8 min on 16 vCPUs (AMD EPYC).", "Our DFT code, r²SCAN single point with band energies (13 atoms, 63 k-points, bands at 4 k-points): 12 s on 4 vCPUs (Intel Xeon).", "Our DFT code, r²SCAN DFPT Γ-point phonons, permittivity and Born charges with their ground state (13 atoms, 84 k-points, further k-points of its own for the field's response): 74 s on 16 vCPUs (AMD EPYC).", "pydefect, finite-size charge corrections, 22 runs: 2 to 3 s each on 4 vCPUs, summing to 46 s.", "Its runs, timed or not, include those on the perfect crystal, and the semilocal search for the defect's structures."]}}